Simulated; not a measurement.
{"formula": "ScHfZn2", "space_group": "P4/mmm", "property": "plasma frequency and Fermi velocity", "method": {"name": "r²SCAN", "program": "The DFT code and BoltzTraP2 26.3.1", "known_error": "In our tests on 28 metals, its plasma frequencies missed the measured ones by 13% in the median and were mostly too high, most of all in the magnets Fe and FeSn, at 1.7 and 2.6 times the measured."}, "notes": ["BoltzTraP2 interpolated the bands from 356 irreducible k-points. The sums over the Fermi surface are at 300 K, without spin–orbit coupling. The plasma frequency is Drude's, unscreened. All electrons are taken to have one mean free path λ, which isn't calculated. Correlations that make electrons heavier are left out.", "These are the figures of the magnetic order that is given, and can change much with that order."], "caution": "The crystal's structure or ground state is in some doubt; see the notes after the results.", "structure": {"cell": {"a": 4.683, "c": 3.286}, "sites": [["Sc", "1a", 0, 0, 0], ["Hf", "1c", 0.5, 0.5, 0], ["Zn", "2e", 0, 0.5, 0.5]], "relaxed_in": "r²SCAN", "starting_structure": "a calculated one from the Alexandria database"}, "values": {"plasma_frequency_eV": 3.43, "rms_fermi_velocity_1e5_m_per_s": 3.38, "resistivity_times_mean_free_path_1e-16_ohm_m2": 16.3, "lowest_plasma_frequency_eV": 3.27, "highest_plasma_frequency_eV": 3.51, "resistivity_times_mean_free_path_along_best_axis_1e-16_ohm_m2": 15.7, "resistivity_times_mean_free_path_along_worst_axis_1e-16_ohm_m2": 17.4}, "ground_state": {"method": "r²SCAN", "program": "dft", "energy_above_hull_meV_per_atom": 29, "magnetic_order": "antiferromagnetic", "kind_of_order_is_decided_in_this_method": false}, "notes_on_the_results": {"notes": ["The plasma frequency is 3.51 eV in the ab plane and 3.27 along c, with a root mean square of 3.43. On their own k-mesh, these sums have 0.71 states per eV and atom at the Fermi level.", "The resistivity times λ is 15.7 × 10⁻¹⁶ Ω m² in the ab plane and 17.4 along c, with a harmonic mean of 16.3.", "The remaining notes are on the crystal's structure and ground state.", "The magnetic order is undecided, since the lowest states are too close to rank with confidence. DFT often gives a metal weak moments that the real one lacks, so this one's may not be real."]}, "run_times": {"this_property": ["r²SCAN single point with band energies, 5 runs (8 atoms, 1,372 k-points, spin-polarised): from 24 s (bands at 60 k-points) to 61 s (bands at 320 k-points) on 16 vCPUs (Intel Xeon), summing to 2.9 min.", "BoltzTraP2, band interpolation and Boltzmann transport, 3 runs (8 atoms): from 5 s (10 bands, 60 irreducible k-points) to 7 s (12 bands, 356 irreducible k-points) on 4 vCPUs (AMD EPYC), summing to 17 s.", "Together these used 47 vCPU-minutes."]}}